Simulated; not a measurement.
{"formula": "CdGeP2", "space_group": "I-42d", "property": "relaxed structure and ground state", "method": {"name": "PBE", "program": "dft", "in_general": "The crystal is relaxed with density functional theory in a plane-wave PAW code, using PBE, a GGA functional, with spin. DFT starts from a learned potential's guess (PET-MAD or PET-OMat) where that lies near the starting structure, and from the starting structure too where the guess goes far. A few collinear magnetic orders are tried wherever a moment survives, and the relaxation keeps the starting symmetry unless such an order lowers it. All this is at 0 K, for perfectly ordered crystals, without zero-point energy, spin–orbit coupling, a Hubbard U or long-range dispersion forces."}, "structure": {"cell": {"a": 5.802, "c": 10.975}, "sites": [["Cd", "4a", 0, 0, 0], ["Ge", "4b", 0, 0, 0.5], ["P", "8d", 0.2816, 0.25, 0.125]], "relaxed_in": "PBE", "starting_structure": "a measured one from the Crystallography Open Database", "before_relaxation": {"space_group": "I-42d", "cell": {"a": 5.738, "c": 10.765}, "sites": [["Cd", "4a", 0, 0, 0], ["Ge", "4b", 0, 0, 0.5], ["P", "8d", 0.2839, 0.25, 0.125]]}}, "values": {"volume_Å3_per_atom": 23.09, "density_g_per_cm3": 4.44, "formation_energy_eV_per_atom": -0.123, "band_gap_eV": 0.63, "least_direct_gap_eV": 0.63, "magnetic_order": "none"}, "measured": ["Measured at an unlisted temperature: a = 5.738 Å and c = 10.765 Å (Zeitschrift für Kristallographie 155, 319, 1981; COD 8103559). The relaxed volume is 4.2% larger. In the measured cell, the relaxed fractional coordinates put every atom within 0.02 Å of its measured place."], "notes_on_the_results": {"notes": ["Relaxed CdGeP₂: space group I-42d, 8 atoms in the primitive cell, 23.09 Å³ per atom, 4.44 g/cm³", "Neighbours: Cd has 4 P at 2.58 Å [CdP₄ tetrahedron, angles 106 to 116°]. Ge has 4 P at 2.36 Å [GeP₄ tetrahedron]. P has 2 Ge at 2.36 Å and 2 Cd at 2.58 Å. The shortest Cd–Cd distance is 3.99 Å, Cd–Ge 3.99 Å and Ge–Ge 3.99 Å.", "Formation energy: −0.123 eV per atom, from hcp Cd (space group P6_3/mmc), Ge (space group Fd-3m) and black P (space group Cmce; measured enthalpies start from red P or else from white P, which lies higher).", "Magnetism: no moments survive from a start with parallel spins.", "Band gap (PBE): 0.63 eV, direct, at Γ."]}, "run_times": {"this_calculation": ["PBE single point, 3 runs (8 atoms): from 3 s (256 k-points) to 5 s (75 k-points, spin-polarised) on 4 vCPUs (AMD EPYC), summing to 11 s.", "PBE relaxation (8 atoms, 5×5×5 k-mesh, 5 steps): 10 s on 4 vCPUs (AMD EPYC).", "PBE single point with band energies, 2 runs (8 atoms, 147 k-points): 3 s (bands at 3 k-points) and 9 s (bands at 70 k-points) on 4 vCPUs (AMD EPYC).", "Together these used 2.2 vCPU-minutes."]}}